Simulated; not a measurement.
{"formula": "Ca3TaN3", "space_group": "Cmcm", "property": "core-level binding energy in X-ray photoemission", "of": {"line": "N 1s"}, "method": {"name": "HSE06 without the valence electrons' spin–orbit coupling, with a core electron taken out of one atom in a supercell of 28 atoms, and the valence electrons relaxed (ΔSCF)", "program": "dft", "known_error": "In our tests without moments, this calculation in HSE06 missed 25 measured lines of B to Ti by 0.45 eV on average, mostly on the low side."}, "notes": ["The hole leaves the supercell charged. The DFT code adds 0.34 eV for its periodic images, with the electrons' permittivity of 5.5 to 15.0 that it gives in r²SCAN.", "Counted from the valence band's top, an energy tells as much of that top as of the atom's charge, and a spectrum that is counted from the Fermi level would lie higher.", "The sites of N are numbered as the structure lists them, and a value without a site is the mean over its atoms.", "The energies are the calculation's own, with no measured line to set their scale. In the supercell, the DFT code's search for a lower state of the electrons was off. Satellites, vibrations and surfaces are left out."], "structure": {"cell": {"a": 8.738, "b": 10.627, "c": 5.146}, "sites": [["Ca", "4c", 0, 0.107, 0.25], ["Ca", "8g", 0.2194, 0.3889, 0.25], ["Ta", "4c", 0, 0.6918, 0.25], ["N", "4c", 0, 0.874, 0.25], ["N", "8g", 0.2032, 0.6174, 0.25]], "relaxed_in": "r²SCAN", "starting_structure": "a calculated one, made by putting other elements into a structure from the Materials Project or the Crystallography Open Database and relaxing it with the learned potential PET-OMat"}, "values": {"binding_energy_from_the_valence_band_top_eV": 394.97, "binding_energy_from_the_valence_band_top_by_site_eV": {"N1": 395.2, "N2": 394.86}, "counted_from": "the valence band's top"}, "ground_state": {"method": "r²SCAN", "program": "dft", "energy_above_hull_meV_per_atom": 17, "magnetic_order": "none"}, "notes_on_the_results": {"notes": ["The same calculation in plain r²SCAN gives a mean of 395.63 eV. Part of that difference is the core's own, and alike in all of the element's crystals.", "The remaining notes are on the crystal's structure and ground state.", "At its size, the gap in r²SCAN is typically 20 to 40% too narrow, by our tests, and can be under half the real one."]}, "run_times": {"this_property": ["HSE06 single point (14 atoms, 32 k-points): 30 s on 16 vCPUs (Intel Xeon).", "r²SCAN DFPT permittivity and Born charges with their ground state (14 atoms, 128 k-points, 250-point k-mesh for the density and further k-points of its own for the field's response): 3.2 min on 16 vCPUs (Intel Xeon).", "pydefect, image-charge correction: 1 s on 4 vCPUs (AMD EPYC).", "HSE06 ΔSCF core-level binding energy from a ground state and a spin-polarised core-hole run, 2 runs (28 atoms, 16 k-points): 5.3 to 5.7 min each on 16 vCPUs (AMD EPYC).", "r²SCAN single point (14 atoms, 32 k-points): 5 s on 4 vCPUs (AMD EPYC).", "r²SCAN ΔSCF core-level binding energy from a ground state and a spin-polarised core-hole run, 2 runs (28 atoms, 16 k-points): 17 to 42 s each on 16 vCPUs.", "Together these used 4.2 vCPU-hours."]}}